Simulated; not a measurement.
{"formula": "Na2CeGeSe4", "space_group": "P2/m", "property": "Bader charges", "method": {"name": "r²SCAN+rVV10, with Bader's analysis of the density", "program": "our DFT code", "known_error": "In our tests on over 100 crystals, our DFT code's and VASP's mean charges of an element differed by 0.01 e in the median, and by about 0.3 e at most, in perchlorates, where our DFT code's match a calculation with all the electrons."}, "notes": ["Sites are numbered by element in the order of the structure's list, and are given only where an element's atoms differ by 0.05 e or more.", "A Bader charge is not an oxidation state: in a salt it's usually smaller, and in an alloy it also counts how the atoms share the space.", "Our own script averages the atoms' charges, and gives any maximum of the density on a bond between two like atoms of a non-metal or metalloid to those atoms.", "The remaining notes are on the crystal's structure and ground state.", "r²SCAN leaves the 4f electron of trivalent Ce at the Fermi level, which can make an insulator a metal. A partly filled 4f shell has several states in r²SCAN, and a calculation can end in one that is up to 0.1 eV per atom above the lowest."], "caution": "The crystal's structure or ground state is in some doubt; see the notes after the results.", "values": {"mean_charges_e": {"Na": 0.85, "Ce": 1.83, "Ge": 0.79, "Se": -1.08}, "charges_of_unlike_sites_e": {"Se1": -1.12, "Se2": -1.05}, "mean_basin_volumes_Å3": {"Na": 9.6, "Ce": 19.5, "Ge": 18.2, "Se": 35.8}}, "structure": {"cell": {"a": 7.152, "b": 4.144, "c": 7.137, "beta": 108.96}, "sites": [["Na", "1a", 0, 0, 0], ["Na", "1e", 0.5, 0.5, 0], ["Ce", "1f", 0, 0.5, 0.5], ["Ge", "1g", 0.5, 0, 0.5], ["Se", "2m", 0.2477, 0, 0.7309], ["Se", "2n", 0.257, 0.5, 0.2741]], "relaxed_in": "r²SCAN+rVV10", "starting_structure": "a calculated one from the Alexandria database"}, "ground_state": {"method": "r²SCAN+rVV10", "program": "our DFT code", "energy_above_hull_meV_per_atom": 81, "magnetic_order": "none"}, "notes_on_the_results": {"notes": ["The remaining notes are on the crystal's structure and ground state.", "In r²SCAN+rVV10, a gap as narrow as this crystal's is often half the real one, or less.", "Its Ce comes out tetravalent, with no moment, which is doubtful in a compound without N, O, F or Cl: in our tests Ce was trivalent in all 30 such compounds that had a gap and a measured structure, though most of their formulas ask for that. So the real crystal, if it exists, may have moments on Ce, and then a narrower gap or none, whatever the method's usual error."]}, "run_times": {"this_property": ["Our DFT code, r²SCAN+rVV10 single point with Bader charges (8 atoms, 210 k-points): 41 s on 4 vCPUs (Intel Xeon)."]}}